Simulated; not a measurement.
{"formula": "RhTe5", "space_group": "Cmmm", "property": "electric field gradients and quadrupole couplings", "method": {"name": "r²SCAN+rVV10", "program": "dft", "known_error": "In our tests on 74 crystals, 83 quadrupole couplings of various elements lay typically 10% from the measured ones, and within 25% four times in five, though small ones can be far off."}, "notes": ["The gradients are for atoms at rest. Vzz is the tensor's principal value of largest size. A site's number counts its element's sites in the structure's order.", "Spin–orbit coupling is left out, which can move the gradients at and beside Te. In our tests it moved some heavy elements' by next to nothing, and Bi's in Bi₂Se₃ by over half."], "caution": "Some of these results are doubtful; see the notes after them.", "values": {"sites": {"Rh": {"Vzz_1e21_V_per_m2": 7.9, "asymmetry": 0.05, "Vzz_axis": "along c (towards a neighbouring Te)"}, "Te1": {"Vzz_1e21_V_per_m2": -28.4, "asymmetry": 0.54}, "Te2": {"Vzz_1e21_V_per_m2": 46.2, "asymmetry": 0.13}, "Te3": {"Vzz_1e21_V_per_m2": 19.5, "asymmetry": 0.93}}}, "structure": {"cell": {"a": 4.037, "b": 14.659, "c": 5.876}, "sites": [["Rh", "2a", 0, 0, 0], ["Te", "2d", 0, 0, 0.5], ["Te", "4i", 0, 0.3813, 0], ["Te", "4j", 0, 0.3462, 0.5]], "relaxed_in": "r²SCAN+rVV10", "starting_structure": "a calculated one from the Alexandria database"}, "ground_state": {"method": "r²SCAN+rVV10", "program": "dft", "energy_above_hull_meV_per_atom": 135, "magnetic_order": "none"}, "notes_on_the_results": {"notes": ["By Löwdin's projections, Rh's d orbitals hold 8.41 electrons, and dxy + dx²−y² − (dxz + dyz)/2 − dz² is −0.14, with z along the axis of Vzz. These counts move charge from anions to cations, so they compare only between sites with like neighbours, and to about 0.03 electron. A positive imbalance makes Vzz more positive, but uneven p orbitals, which aren't counted, often outweigh it.", "At Te1, Te2 and Te3, a coarser mesh of k-points may change the gradient by up to a quarter, or by 0.04 × 10²¹ V/m² where it is small.", "Where the asymmetry is near 1, Vzz's sign and axis say little."]}, "run_times": {"this_property": ["r²SCAN+rVV10 single point with electric field gradients, 2 runs (6 atoms): 6 s (1,344 k-points) and 40 s (2,240 k-points) on 16 vCPUs.", "r²SCAN+rVV10 single point (6 atoms, 560 k-points): 34 s on 4 vCPUs (Intel Xeon).", "Together these used 15 vCPU-minutes."]}}